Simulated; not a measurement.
{"formula": "EuMg3SiN4", "space_group": "I4_1/a", "property": "relaxed structure and formation energy", "method": {"name": "r²SCAN", "program": "dft", "known_error": "On compounds other than oxides and halides in our tests, it missed measured formation enthalpies by 0.06 eV per atom and volumes by 1.6% on average. Its competing phases and elements may have used any of our builds. Put on one zero, their energies agreed within 0.13 meV per atom in nine of ten, but about one magnetic run in fifty ended in another state."}, "notes": ["A learned potential took the relaxation's first steps, and DFT finished it. No distortion of lower symmetry was looked for, except any that an order of spins or orbitals brings, so the crystal may be unstable against one.", "The hull is built from a list of measured and predicted phases of these elements, in the same method. Most of those were relaxed by a learned potential and then loosely by DFT, which in a few left the potential's cell as it was.", "A label such as Mg1 counts that element's sites, in the structure's order.", "Our list of phases has no other structure of this formula, so none was compared.", "r²SCAN can make the volume of a compound of divalent Eu 5% too small.", "r²SCAN can choose the wrong magnetic order, or give one to a crystal that really has none."], "values": {"formation_energy_eV_per_atom": -1.176, "energy_above_hull_meV_per_atom": 0, "cohesive_energy_eV_per_atom": 4.64, "band_gap_eV": 0.49, "gap_is_direct": false, "least_direct_gap_eV": 0.52, "density_g_per_cm3": 4.59, "volume_Å3_per_atom": 12.41, "magnetic_order": "ferromagnetic", "kind_of_order_is_decided_in_this_method": true, "net_moment_μB_per_formula_unit": 7.0, "dimensions_of_bonding": 3, "is_polar": false, "nearest_neighbours_Å": {"Si–N": 1.76, "Mg–N": 2.0, "Eu–N": 2.63}, "neighbours": {"Eu": "7 N at 2.63 to 3.13 Å, 7 Mg at 3.13 to 3.46 Å, 3 Si (1 at 3.19, 1 at 3.25 and 1 at 3.28 Å) and 2 Eu at 3.41 Å [2 more N at 3.68 to 3.71 Å]", "Mg1": "5 N (4 at 2.09 to 2.28 and 1 at 2.64 Å)", "Mg2 and Mg3": "4 N at 2.00 to 2.20 Å [MgN₄, with angles of 82 to 127°]", "Si": "4 N (1 at 1.76, 2 at 1.77 and 1 at 1.78 Å) [SiN₄ tetrahedron, angles 105 to 117°]", "N1": "1 Si at 1.78 Å, 4 Mg (3 at 2.08 to 2.20 and 1 at 2.64 Å) and 1 Eu at 2.65 Å", "N2 and N4": "1 Si at 1.76 to 1.77 Å, 3 Mg at 2.06 to 2.28 Å and 2 Eu at 2.65 to 2.90 Å", "N3": "1 Si at 1.77 Å, 3 Mg (1 at 2.00, 1 at 2.06 and 1 at 2.10 Å) and 2 Eu at 2.63 and 3.13 Å"}, "shortest_distances_of_other_pairs_Å": {"Mg–Mg": 2.65, "Mg–Si": 2.68}, "lowest_mixture_of_other_formulas": [{"formula": "Mg3N2", "space_group": "Ia-3", "share_of_atoms": 0.458, "formation_energy_eV_per_atom": -0.922, "structure_is_from": "the Materials Project"}, {"formula": "Eu2SiN3", "space_group": "Cmce", "share_of_atoms": 0.314, "formation_energy_eV_per_atom": -1.427, "structure_is_from": "the Materials Project"}, {"formula": "MgSiN2", "space_group": "Pna2_1", "share_of_atoms": 0.209, "formation_energy_eV_per_atom": -1.369, "structure_is_from": "the Materials Project"}, {"formula": "EuMgSi", "space_group": "Pnma", "share_of_atoms": 0.02, "formation_energy_eV_per_atom": -0.514, "structure_is_from": "the Materials Project"}], "energy_above_that_mixture_meV_per_atom": -10}, "measured": ["Measured at an unlisted temperature: a = 11.511 Å and c = 13.552 Å (Schmiechen et al., Chemistry of Materials, 2014; COD 4001937). The relaxed volume is 0.5% smaller. In the measured cell, the relaxed fractional coordinates put every atom within 0.17 Å of its measured place.", "Measured: volume 12.47 Å³/atom (293 K, diffraction)."], "structure": {"origin_choice": 2, "cell": {"a": 11.492, "c": 13.536}, "sites": [["Eu", "16f", 0.2291, 0.0126, 0.4116], ["Mg", "16f", -0.003, 0.1146, 0.3209], ["Mg", "16f", 0.0185, 0.089, 0.0603], ["Mg", "16f", 0.0277, 0.0949, 0.5616], ["Si", "16f", 0.0382, 0.0711, 0.8045], ["N", "16f", 0.0399, 0.4006, 0.9151], ["N", "16f", 0.053, 0.4257, 0.6994], ["N", "16f", 0.0828, 0.4238, 0.1853], ["N", "16f", 0.0954, 0.4163, 0.4511]], "relaxed_in": "r²SCAN", "before_relaxation": {"source": "a measured one from the Crystallography Open Database", "space_group": "I4_1/a", "origin_choice": 2, "cell": {"a": 11.511, "c": 13.552}, "sites": [["Eu", "16f", 0.2367, 0.0112, 0.422], ["Mg", "16f", 0.0015, 0.1119, 0.3208], ["Mg", "16f", 0.0208, 0.0897, 0.06], ["Mg", "16f", 0.0265, 0.0958, 0.5618], ["Si", "16f", 0.0362, 0.0723, 0.8057], ["N", "16f", 0.0426, 0.4027, 0.9163], ["N", "16f", 0.0532, 0.4235, 0.7001], ["N", "16f", 0.0805, 0.4247, 0.1857], ["N", "16f", 0.0944, 0.414, 0.449]]}}, "notes_on_the_results": {"notes": ["Through its 7 N, Eu shares faces with 2 Eu, edges with 6 Mg and 3 Si, and corners with 10 Mg and 1 Si. Through its 5 N, Mg1 shares edges with 2 Eu, 3 Mg and 2 Si, and corners with 4 Eu, 6 Mg (Mg–N–Mg 98 to 159°) and 1 Si. Through its 4 N, Mg2 shares edges with 1 Eu, 2 Mg and 1 Si, and corners with 4 Eu, 6 Mg (Mg–N–Mg 98 to 151°) and 2 Si. Through its 4 N, Mg3 shares edges with 3 Eu and 2 Mg, and corners with 2 Eu, 4 Mg (Mg–N–Mg 95 to 159°) and 4 Si. Through its 4 N, Si shares edges with 3 Eu and 3 Mg, and corners with 1 Eu and 7 Mg.", "The formation energy is relative to distorted bcc Eu (antiferromagnetic in r²SCAN), hcp Mg, diamond Si and N₂ molecules.", "The relaxed crystal is itself among the listed phases, one from the Materials Project, and the Materials Project or the COD lists a sample in its space group.", "The band gap is indirect, from the zone-boundary point k = (0, 0, 1) to Γ. Both edges of the gap belong to the majority spin. The least direct gap within one spin lies at Γ. r²SCAN puts europium's filled 4f states too high, so the real gap may be much wider than r²SCAN's. Here k is in the reciprocal axes of the conventional cell."]}, "run_times": {"relaxation_and_ground_state": ["The learned potential PET-OMat, first guess at the structure, which DFT may not use (72 atoms): 16 s on 4 vCPUs (AMD EPYC).", "r²SCAN single point, 29 runs (spin-polarised): from 20 s (72 atoms, 16 k-points) to 1.8 min (144 atoms, 16 k-points, light settings) on 16 vCPUs, summing to 32 min.", "r²SCAN relaxation (72 atoms, 3×3×3 k-mesh, spin-polarised, 6 steps): 64 s on 16 vCPUs (AMD EPYC).", "r²SCAN single point with band energies, 2 runs (72 atoms, 4×4×4 k-mesh, spin-polarised): 90 s (bands at 16 k-points) and 3.0 min (bands at 45 k-points) on 16 vCPUs (AMD EPYC).", "Together these used 10 vCPU-hours."]}}